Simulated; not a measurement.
{"formula": "ZrTeS4", "space_group": "P2/m", "property": "spin–orbit splittings at the band edges", "method": {"name": "r²SCAN with spin–orbit coupling", "program": "dft", "known_error": "In our tests on 11 semiconductors with no atom heavier than tellurium, r²SCAN's split-off energies were typically 5% under the measured ones (in Carrier and Wei, arXiv:cond-mat/0403409), while its gaps are usually too narrow, and its spin splittings have had only one test against measurement (Sakano et al., arXiv:1205.3005)."}, "notes": ["The bands, and so the gap, were made self-consistent with spin–orbit coupling, with no atom moved.", "The crystal has an inversion, which with time reversal keeps every level twofold, so no band's spins are split.", "Coordinates of k are in the reciprocal axes of the conventional cell.", "The remaining notes are on the crystal's structure and ground state.", "Without spin–orbit coupling, a narrow gap in r²SCAN+rVV10 of a compound of Sb, Te, Hg or Tl can be too wide as well as too narrow."], "values": {"r²SCAN_gap_without_the_coupling_eV": 1.19, "r²SCAN_gap_with_the_coupling_eV": 1.11, "valence_top_at": "zone-boundary point k = (0, 0.5, 0.5)", "conduction_bottom_at": "zone-boundary point k = (0.5, 0, 0)", "valence_spin_splitting_meV": 0, "valence_spin_splitting_coefficient_α_eV_Å": 0, "conduction_spin_splitting_meV": 0, "conduction_spin_splitting_coefficient_α_eV_Å": 0}, "structure": {"cell": {"a": 6.568, "b": 3.726, "c": 5.851, "beta": 90.52}, "sites": [["Zr", "1a", 0, 0, 0], ["Te", "1e", 0.5, 0.5, 0], ["S", "2m", 0.3241, 0, 0.2517], ["S", "2n", 0.161, 0.5, 0.7549]], "relaxed_in": "r²SCAN+rVV10", "starting_structure": "a calculated one from the Alexandria database"}, "ground_state": {"method": "r²SCAN+rVV10", "program": "dft", "energy_above_hull_meV_per_atom": 104, "magnetic_order": "none"}, "notes_on_the_results": {"notes": ["Without the coupling, neither edge is a threefold level that lies clear of the other bands, so no split-off energy is given."]}, "run_times": {"this_property": ["r²SCAN single point, 2 runs (6 atoms): 6 s (60 k-points) and 10 s (280 k-points) on 4 vCPUs (AMD EPYC).", "r²SCAN single point with band energies, 2 runs (6 atoms, 60 k-points): 8 s (bands at 60 k-points) and 10 s (bands at 141 k-points) on 4 vCPUs (AMD EPYC).", "r²SCAN+SOC single point with band energies (6 atoms, 60 k-points, with a search for the band edges over many further k-points): 7 s on 16 vCPUs (AMD EPYC).", "Together these used 4.1 vCPU-minutes."]}}